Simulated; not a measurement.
{"property": "capture of carriers at a defect's level", "host": "4H-SiC", "formula": "SiC", "space_group": "P6_3mc", "defect": "B on a site of Si next to Sc on a site of Si", "symbol": "B_Si–Sc_Si", "level": "(0/-1)", "lies_on": "the quasi-cubic site of Si and the quasi-cubic site of Si", "series": ["Capture at the levels of B_Si–Sc_Si in 4H-SiC", "Capture at the (0/-1) level of B_Si in 4H-SiC, alone and with a neighbouring defect", "Capture at the (0/-1) level of Sc_Si in 4H-SiC, alone and with a neighbouring defect"], "method": "Every value is calculated by DFT, and not measured, in our plane-wave PAW DFT code. Each is under its method's name: the screened hybrid HSE06; DD-r²SCAN, which is r²SCAN with a share of 1/ε∞ = 0.151 of unscreened exact exchange; the middle-range hybrid HISS; or plain r²SCAN, whose gap is too narrow. The cell has 160 sites, on r²SCAN's lattice, with a shifted 2×2×2 k-mesh and smooth cutoffs centred on 390 eV (HSE06, DD-r²SCAN, HISS and r²SCAN). Each charge's start came from a search of many sites, shapes and spins in r²SCAN and HSE06, on an earlier build. HSE06 relaxed those starts. To find two states that a downhill path joins, one charge's structure is then given the other charge and relaxed. Each method relaxed both states at those spins, and followed each along the line through the minima, with closed shells kept unpolarised. Lower electronic states were searched for at both minima's structures, and not at the other points. The points take a looser SCF tolerance than the default, which moved a test's energy by under 0.2 meV. Where the carrier leaves its orbital on the defect, the difference of the two curves is extended as a straight line. Levels have Kumagai and Oba's correction (Phys. Rev. B 89, 195205), and count from that method's own band edges. The ions beyond the cell are added, as a second vibration that a point charge displaces, to the relaxation energies, Huang–Rhys factors, light, barriers and cross-sections. Cross-sections follow Alkauskas, Yan and Van de Walle (Phys. Rev. B 90, 075202), on each method's anharmonic curves. All take HSE06's electron–phonon coupling with the bands within 26 meV of the edge, uncorrected for the cell's charge, and a point charge's Sommerfeld factor at HSE06's harmonic mean mass. That analysis is by our own code. There is no spin–orbit coupling, dispersion term, vibrational entropy or narrowing of the gap by vibrations.", "lab_check": {"result": "This kind missed most of the marks that were set before it was compared with measurements. Only its levels passed. The figures are HSE06's, mostly for Si, Ge and GaN, and no gate oxide or silicon nitride was checked.", "levels": "Passed in HSE06 and DD-r²SCAN, and missed in the other two. 55 of 57 were found, and missed by 0.13 eV on average (10% of the gap), and by up to 0.67. DD-r²SCAN's missed by 0.13, HISS's by 0.18 and r²SCAN's by 0.28. Differences within a host missed by 0.14 eV, which is 90% of their mean size, though those over 0.2 eV had the right sign in 93% of pairs. The only three in oxides (Ga₂O₃ and ZnO) were all about 0.4 eV too shallow (34 to 71% of their depth). HSE06's gaps of GaN and AlN are 8% too narrow, and the other hybrids' 5 to 16% too wide. Oxides' gaps may be further off.", "relaxation_energies": "Missed. 20 were too large by 0.17 eV on average (53% of the measured mean), as an offset and not a factor, and the other hybrids' were larger still. In GaN about 0.07 eV of that comes from how the measured ones are defined. Changes within a host were good to 28%, and those over 0.1 eV had the right sign in 96% of pairs. Ten phonon energies were 37% too low, largely as they leave out the ions beyond the cell.", "light": "Missed. All 16 energies were too low, by 0.45 eV on average (17%; DD-r²SCAN's missed by 12% and HISS's by 11%) and by up to 1.3 in ZnO, though changes over 0.2 eV within a host all had the right sign. Ten widths in GaN were within 11% on average, but their order was unreliable.", "cross_sections": "Missed badly. 30 of 44 got a value. The 16 that release under three times their relaxation energy were off by a median factor of 10, and by up to 10⁵. The other 14 were off by a median factor of about 6,000, and by up to 10¹⁰ or more, nearly all too low, as were all 7 at attractive centres.", "barriers": "Missed. The cross-sections' own had a value for only 11, which missed by 0.02 eV on average, or as much as their size. Of the 16 classical barriers on the curves, 8 were under 0.1 eV, and the rest were 0.12 to 2.3 eV. So a high barrier or a small cross-section here doesn't show that the real capture is slow."}, "known_error": "A random sample, of 69 levels of 25 defects, was repeated in HSE06 in a cell about twice as large, at one k-point. In gaps over 2 eV the levels moved by 0.3% of the gap on average, the relaxation energies by 1.5% of their mean and the barriers by 5% of theirs. In narrower gaps those were 1.3%, 7% and 27%, the last mostly in a few cases. Cross-sections typically moved under twofold, but at worst by over 10⁵ (in Ge). By the later, fuller set of those repeats, about one in nine distances between the minima, and one in seven Huang–Rhys factors, moved by 10% or more. Searching 26 crossings in all coordinates changed their barriers by about 20% of their mean, and lowered 5 by over 0.1 eV. In a small cell, VASP's HSE06 repeated 172 sums of the two relaxation energies to 0.3% of their mean in the wider gaps, and to 0.5% in the narrower. In one more it ended in another electronic state, and was 55% higher. A barrier that rests on an extended curve is rough. Searching 61 defects again, with three times the random moves, found a lower state at 7 of their 183 stable charges (4%).", "definitions": "Q is the mass-weighted distance along the straight line from the higher charge's minimum (x = 0) to the lower's (x = 1). A charge's relaxation energy is its energy at the other's structure above its own minimum. Its phonon energy is from the cell's curvature along Q about that minimum, and its Huang–Rhys factor counts the phonons in its relaxation. A barrier on the curves is the least classical energy at which the two states meet, with the carrier at its band's edge. Tunnelling or a crossing off the line can make a real activation energy far lower, and a repulsive centre's field adds to it. Marcus's is (released − λ)²/4λ, for the mean relaxation energy λ, where the two are within twofold. A capture is inverted if it releases more than the final charge's relaxation energy. Light's energies are vertical ones, between the level and that band's edge. They're given where they lie in the gap and both charges keep the carrier on the defect, and don't show that it glows. A width is at half height, for a Gaussian. It takes one vibration along the line for all those in the cell, and so is narrower than they would give wherever soft and stiff ones both take part. A cross-section is for direct capture by many phonons alone, into one final structure, and is the coefficient over √(3kT/m), with the density-of-states mass. It leaves out capture through excited or hydrogen-like states, other vibrations, Auger capture and light, so a real one can be far larger. The carrier is taken to be in its band, though many oxides trap holes by themselves. A host's atom between the sites, with an empty site beside it, has sometimes just swung aside by about 1 Å, with its bonds whole. A small v is a vacancy.", "notes_with_values_in_HSE06_unless_they_name_another_method": ["Some of these results are doubtful; see the notes after them."], "band_gap_eV": {"HSE06": 3.14, "DD-r²SCAN": 3.5, "HISS": 3.68, "r²SCAN": 2.61}, "level_above_valence_band_eV": {"HSE06": 0.85, "DD-r²SCAN": 0.79, "HISS": 0.99, "r²SCAN": 0.31}, "distance_between_the_minima_u½Å": {"HSE06": 2.88, "DD-r²SCAN": 2.8, "HISS": 3.07, "r²SCAN": 2.69}, "longest_move_of_an_atom_Å": {"HSE06": 0.45, "DD-r²SCAN": 0.42, "HISS": 0.54, "r²SCAN": 0.38}, "part_of_each_relaxation_energy_from_ions_beyond_the_cell_eV": 0.09, "states": [{"charge": 0, "net_spin_μB": 0, "structure_in_HSE06": "One Sc lies 0.34 Å from a 4-fold site of Si, with 5 C at 2.10 to 2.90 Å. One B lies on a 4-fold site of Si, with 4 C at 1.62 to 1.81 Å. Those two atoms are 2.82 Å apart. Of the host's other atoms, these have drawn together: C–C from 3.08 to 1.75 Å.", "relaxation_energy_eV": {"HSE06": 0.85, "DD-r²SCAN": 0.75, "HISS": 1.11, "r²SCAN": 0.39}, "phonon_energy_meV": {"HSE06": 47, "DD-r²SCAN": 42, "HISS": 56, "r²SCAN": 33}, "Huang_Rhys_factor": {"HSE06": 17.0, "DD-r²SCAN": 16.0, "HISS": 19.0, "r²SCAN": 9.6}}, {"charge": -1, "net_spin_μB": 1, "structure_in_HSE06": "One Sc lies on a 4-fold site of Si, with 4 C at 2.10 to 2.16 Å. One B lies on a 4-fold site of Si, with 4 C at 1.68 to 1.78 Å. Those two atoms are 2.99 Å apart.", "relaxation_energy_eV": {"HSE06": 2.04, "DD-r²SCAN": 2.13, "HISS": 2.25, "r²SCAN": 1.94}, "phonon_energy_meV": {"HSE06": 60, "DD-r²SCAN": 61, "HISS": 71, "r²SCAN": 57}, "Huang_Rhys_factor": {"HSE06": 33.0, "DD-r²SCAN": 34.0, "HISS": 31.0, "r²SCAN": 33.0}}], "electron_capture": {"reaction": "B_Si–Sc_Si(0) + e⁻ → B_Si–Sc_Si(-1)", "centre": "neutral", "energy_released_eV": {"HSE06": 2.29, "DD-r²SCAN": 2.72, "HISS": 2.69, "r²SCAN": 2.3}, "barrier_rests_on_an_extended_curve_in": "HSE06 and r²SCAN", "barrier_on_the_curves_eV": {"HSE06": 0.0, "HISS": "not found, as the level stops moving", "r²SCAN": 0.01}, "emitted_light_eV": {"HSE06": 0.26, "DD-r²SCAN": 0.58, "HISS": 0.43, "r²SCAN": 0.37}, "its_width_at_0_K_eV": {"HISS": 0.31}, "absorbed_light_that_frees_the_carrier_eV": {"DD-r²SCAN": 3.46}, "no_cross_section": "No usable electron–phonon coupling was obtained."}, "hole_capture": {"reaction": "B_Si–Sc_Si(-1) + h⁺ → B_Si–Sc_Si(0)", "centre": "attractive", "energy_released_eV": {"HSE06": 0.85, "DD-r²SCAN": 0.79, "HISS": 0.99, "r²SCAN": 0.31}, "barrier_on_the_curves_eV": {"HSE06": 0.0, "DD-r²SCAN": 0.0, "HISS": 0.01, "r²SCAN": 0.01}, "absorbed_light_that_frees_the_carrier_eV": {"HSE06": 2.88, "DD-r²SCAN": 2.92, "HISS": 3.25, "r²SCAN": 2.24}, "doubts_on_the_cross_section": "The coupling was taken at a minimum beyond the stretch over which the curves follow one orbital, so it may be another orbital's. A value over 2.6e-14 cm² passes what s-wave scattering allows at 300 K, so it only shows that the capture is very fast.", "direct_multiphonon_cross_section_at_300_K_cm²": {"HSE06": 4.8e-13, "DD-r²SCAN": 4.2e-13, "HISS": 4.2e-13, "r²SCAN": 5.6e-13}, "its_range_among_the_hybrids_in_decades": 0.1, "in_HSE06": {"coupling_eV_per_u½Å": 0.029, "coupling_taken_at": "B_Si–Sc_Si(0)", "Sommerfeld_factor_at_300_K": 13.0, "coefficient_at_300_K_cm³_per_s": 4.4e-06, "cross_section_cm²": {"150 K": 9.8e-13, "450 K": 3.1e-13}, "its_activation_energy_near_300_K_eV": -0.03}}, "agreement_between_methods": {"the_level_lies": {"in the gap's lower half": "HSE06, DD-r²SCAN, HISS and r²SCAN"}, "the_lower_barrier_on_the_curves_is": {"neither, within 0.05 eV or both too high": "HSE06 and r²SCAN", "the hole's": "DD-r²SCAN"}, "the_electron's_capture_is": {"inverted": "HSE06, DD-r²SCAN, HISS and r²SCAN"}, "the_hole's_capture_is": {"not inverted": "HSE06, HISS and r²SCAN", "inverted": "DD-r²SCAN"}, "range_of_λ_among_the_hybrids_as_percent_of_its_mean": 16}, "atoms_in_HSE06": {"orbital_that_takes_the_carrier": "By Löwdin's projections at x = 0.5 and one k-point, which can make like atoms differ, it has 36% on C1 (mostly p), 17% on C4 (mostly p), 9% on Sc1 (mostly d) and 8% on Si3 (mostly p), and 4% on the half of the atoms that is furthest from the defect.", "bonds_and_near_distances_that_change_most_Å_from_0_to_-1": ["C1–C4 1.752 → 2.560", "Si3–C4 2.344 → 1.885", "C1–Sc1 2.354 → 2.162", "C1–Si2 1.991 → 1.890", "Si1–C1 2.000 → 1.901", "C2–B1 1.666 → 1.752"], "columns": "atom | place at x = 0, in Å from the defect's middle | move to x = 1, in Å | moments at x = 0 and 1, in μB | Bader charges likewise", "nearest_atoms": ["Sc1 | 0.83 1.13 -0.15 | 0.02 0.15 0.03 | 0.00 0.14 | 1.81 1.80", "B1 | -0.83 -1.13 0.15 | 0.13 -0.14 -0.12 | 0.00 0.03 | 1.81 1.75", "C1 | 0.56 -1.15 -0.69 | 0.19 0.34 0.01 | 0.00 0.46 | -2.03 -2.21", "C2 | -2.14 -0.38 -0.56 | 0.04 -0.03 -0.02 | 0.00 0.01 | -2.71 -2.68", "C3 | -0.69 -1.22 1.81 | 0.03 -0.03 -0.03 | 0.00 0.00 | -2.72 -2.70", "C4 | -0.34 -2.65 -0.69 | -0.33 -0.29 0.10 | 0.00 0.09 | -1.94 -2.58", "C5 | -0.79 2.37 -0.65 | -0.04 0.04 -0.02 | 0.00 0.01 | -2.73 -2.75", "C6 | 2.53 2.37 -0.65 | 0.04 0.03 -0.02 | 0.00 0.01 | -2.75 -2.76", "C7 | 0.88 1.41 1.99 | 0.01 0.01 0.03 | 0.00 0.00 | -2.74 -2.75", "Si1 | 0.81 -0.51 -2.56 | 0.04 0.07 0.02 | 0.00 0.04 | 2.76 2.83", "Si2 | 2.40 -1.40 0.03 | 0.03 0.10 -0.01 | 0.00 0.04 | 2.77 2.84", "Si3 | -2.22 -3.84 0.04 | 0.04 -0.04 -0.03 | 0.00 0.02 | 2.67 2.85"]}, "curves_in_HSE06": {"columns": "x | Q in u½Å | the cell's energy in eV above its own minimum, of B_Si–Sc_Si(0) | of B_Si–Sc_Si(-1). Brackets mark a point that the curve leaves out, as one charge's electrons are changing their state there or before it, and a dash one that wasn't obtained.", "points": ["-0.66 | -1.90 | 2.699 | (4.977)", "-0.54 | -1.57 | 1.474 | (3.765)", "-0.40 | -1.16 | 0.624 | (2.910)", "-0.33 | -0.95 | 0.367 | (2.636)", "0.00 | 0.00 | 0.000 | (1.948)", "0.25 | 0.72 | 0.094 | 1.379", "0.50 | 1.44 | 0.287 | 0.714", "0.75 | 2.16 | 0.510 | 0.201", "1.00 | 2.88 | 0.762 | 0.000", "1.21 | 3.50 | 1.118 | 0.184", "1.38 | 3.98 | 1.605 | 0.628", "1.55 | 4.48 | 2.410 | 1.431", "1.72 | 4.96 | (3.594) | 2.637"]}, "host_crystal": {"primitive_cell_Å": ["3.0779 0.0000 0.0000", "-1.5390 2.6655 0.0000", "0.0000 0.0000 10.0772"], "supercell_matrix": [[0, 4, 0], [2, -1, -1], [-5, -2, 0]], "nearest_image_Å": 12.3, "means_over_directions_in_r²SCAN": {"optical_permittivity": 6.64, "static_permittivity": 10.0, "mean_longitudinal_optical_phonon_meV": 121}, "masses_of_one_band_and_valley_in_HSE06": {"electron": {"density_of_states": 0.35, "harmonic_mean": 0.34}, "hole": {"density_of_states": 1.6, "harmonic_mean": 0.68}}}, "notes_on_the_results": {"notes_with_values_in_HSE06_unless_they_name_another_method": ["At the other charge's structure B_Si–Sc_Si(0) has a lower electronic state than the one whose values are given: by 0.11 eV in DD-r²SCAN (net spin 0 μB), 0.20 eV in HISS (net spin 0 μB) and 0.11 eV in r²SCAN (net spin 1.5 μB).", "This B_Si–Sc_Si(-1) lies 0.02 eV above the lowest that was found at that charge, which lies on the hexagonal site of Si and the quasi-cubic site of Si. The level between the two charges' lowest states, which needs a change of site, is at 0.82 eV from the valence band's edge.", "In HSE06 and r²SCAN the curves leave out one or more points at or between the minima, from where the energy or slope breaks from their trend, so barriers beyond that are less sure.", "In DD-r²SCAN the carrier moves to other atoms on the way to the conduction band, and the curves follow it. Its first orbital might give a lower barrier.", "In HISS the level stops moving along the line before it reaches the conduction band. An excited state, which an extended curve may follow, or other motions could still take it there, so this doesn't show that electrons are captured slowly.", "In HISS the carrier moves to other atoms on the way to the conduction band, and the curves follow it. Its first orbital might still reach the band."]}, "run_times": ["HSE06 relaxation and search for lower electronic states in our DFT code, 3 runs (160 atoms): 21 to 33 s each on one H100.", "HSE06 in our DFT code: both charges' relaxations, the points of both curves, and the searches for lower electronic states (160 atoms): 186 s on one H100.", "HSE06 relaxation of the perfect supercell, and band edges in the primitive cell, in our DFT code (160 atoms): 12 s on one H200.", "HSE06 electron–phonon couplings with the band edges in our DFT code (160 atoms): 119 s on one H100.", "DD-r²SCAN in our DFT code: both charges' relaxations, the points of both curves, and the searches for lower electronic states (160 atoms): 257 s on one H100.", "DD-r²SCAN relaxation of the perfect supercell, and band edges in the primitive cell, in our DFT code (160 atoms): 15 s on one H100.", "HISS in our DFT code: both charges' relaxations, the points of both curves, and the searches for lower electronic states (160 atoms): 307 s on one H100.", "HISS relaxation of the perfect supercell, and band edges in the primitive cell, in our DFT code (160 atoms): 33 s on one H200.", "r²SCAN in our DFT code: both charges' relaxations, the points of both curves, and the searches for lower electronic states (160 atoms): 866 s on 32 vCPUs (Intel Xeon 6975P-C).", "r²SCAN relaxation of the perfect supercell, and band edges in the primitive cell, in our DFT code (160 atoms): 17 s on 32 vCPUs (AMD EPYC)."]}